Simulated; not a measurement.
{"formula": "Li3NiCoMnO6", "space_group": "C2", "property": "the electronic and static permittivities, Born charges and optical vibrations at Γ", "method": {"name": "the dielectric response, starting from the crystal as relaxed in PBE", "program": "our DFT code", "run_in": "PBE", "as_run": ["Our DFT code calculated the response to a field and the vibrations at Γ by perturbation theory in PBE, for the relaxed crystal, in its magnetic order and averaged over that order's domains."], "by_quantity": ["birefringence: PBE, of the electrons alone, at long wavelengths; in size", "refractive index: PBE, of the electrons alone, at long wavelengths"], "in_general": "Perturbation theory gives the electronic permittivity and, except in most magnets, the Born charges. Where it can't take the ground state's functional, another stands in. Harmonic vibrations give the ions' part. Against measurements, r²SCAN's electronic permittivity was typically 5% off (HSE06's 2%), at worst 31% high or 66% low, and the top frequency 3%. Across 120 crystals, r²SCAN's static permittivity was typically 4% off below 20, and 21% above. Our DFT code gives the electrons' response and force constants. A repeat uses VASP. Our own scripts take slopes where runs give only forces or Berry phases, impose symmetry and sum rules, find the modes, and apply Gonze and Lee's formulas.", "caveats": ["In our tests r²SCAN's ε∞ was 7% above measurement in GaAs, but 29% in Cu₂O, whose band edge has d states.", "The real crystal has Ni, Co and Mn mixed on one site. This is an ordered model of it."]}, "notes": ["Our DFT code calculated the response to a field and the vibrations at Γ by perturbation theory in PBE, for the relaxed crystal, in its magnetic order and averaged over that order's domains."], "caution": "Some of these results are doubtful; see the notes after them.", "values": {"electronic_permittivity": 8.01, "static_permittivity": 21.0, "refractive_index": 2.83, "birefringence": 0.987, "lowest_optical_vibration_at_Γ_in_cm⁻¹": 174, "highest_vibration_at_Γ_without_the_longitudinal_shift_in_cm⁻¹": 564, "highest_vibration_at_Γ_with_the_longitudinal_shift_in_cm⁻¹": 610}, "structure": {"cell": {"a": 4.986, "b": 8.659, "c": 5.046, "beta": 109.33}, "sites": [["Li", "2a", 0, 0, 0], ["Li", "2a", 0, 0.3315, 0], ["Li", "2a", 0, 0.6718, 0], ["Ni", "2b", 0, 0.1662, 0.5], ["Co", "2b", 0, 0.8337, 0.5], ["Mn", "2b", 0, 0.5006, 0.5], ["O", "4c", 0.2234, 0.6662, 0.7258], ["O", "4c", 0.2484, 0.4909, 0.2774], ["O", "4c", 0.2479, 0.3434, 0.7216]], "relaxed_in": "PBE", "starting_structure": "a calculated one from the Materials Project"}, "notes_on_the_results": {"notes": ["Electronic permittivity ε∞, with the ions held: 9.72 along b, and from 4.56 to 9.74 in the plane of a and c, with a mean of 8.01. Well below the gap and above the vibrations, the mean gives a refractive index of 2.830, and the birefringence is 0.987. In PBE, whose gaps are usually too narrow, the least direct gap is only 0.95 eV, so the index and the figures that follow from it may be too large. In our tests r²SCAN's ε∞ was 7% above measurement in GaAs, but 29% in Cu₂O, whose band edge has d states.", "Born charges in e, as means over directions, with their range over an element's sites: Li +1.33 to +1.35, Ni +1.67, Co +1.82, Mn +4.27, O −1.98 to −1.93.", "Static permittivity, with the ions free and the cell held: 23.7 along b, and from 14.2 to 24.9 in the plane of a and c, with a mean of 21.0. Of the 13.0 that the ions add to the mean, 2.34 comes from the vibration at 191 cm⁻¹ (kinetic energy 86% Li), 2.25 from that at 204 cm⁻¹ (92% Li) and 1.07 from that at 347 cm⁻¹ (62% Li and 22% O). The lowest vibration that adds 0.1 or more is at 174 cm⁻¹ (62% Ni, 11% O and 11% Mn), and adds 0.62. The polar vibrations' mean frequency, weighted by what each adds and taken over inverse squares, is 255 cm⁻¹.", "Optical vibrations at Γ, without the longitudinal shift, run from 174 to 564 cm⁻¹, and number 33. The lowest one's kinetic energy is 62% Ni, 11% O and 11% Mn, and the highest one's 100% O. With the field that a long polar wave brings, the highest frequency in any direction is 610 cm⁻¹, and that vibration's kinetic energy is 53% O and 33% Li."], "on_the_method": {"caveats": ["In PBE, whose gaps are usually too narrow, the least direct gap is only 0.95 eV, so the index and the figures that follow from it may be too large."]}}, "run_times": {"this_calculation": ["Our DFT code, PBE DFPT Γ-point phonons, permittivity and Born charges with their ground state (24 atoms, 120 k-points, 144-point k-mesh for the field's response in a reduced basis, spin-polarised): 47 min on 16 vCPUs (AMD EPYC)."]}}